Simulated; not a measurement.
{"step": "SiH2I* → SiH2* + I*", "face": "CoSi(100)", "about": "Part of a network of reactions for the thermal atomic layer deposition of CoSi on itself. The slab was cut from the crystal at rev-vdW-DF2's lattice (a = 4.419 Å), and is 7.5 Å thick, with its lowest 50% of atoms held and Co and Si outermost. In rev-vdW-DF2 it had the lowest surface energy, by only 1 to 3%, of 29 endings of 6 low-index faces that aren't polar, each in its smallest cell, at chemical potentials midway between those of the film's equilibria with its two neighbouring solids. In rev-vdW-DF2's tests of this slab with Cl, CO and an adatom, a finer k-mesh than the energies' moved an energy of adsorption by up to 0.008 eV (0.5%), a wider cell (where the site was the same) by 0.005 eV (0.3%), and more held layers by 0.01 eV (0.7%), where the percentages are of those energies' mean size. The clean slab has no moment in rev-vdW-DF2, but r²SCAN+rVV10 has a magnetic state that is 20 meV an atom lower, which isn't used.", "method": "Plane-wave PAW DFT in our DFT code. rev-vdW-DF2 made the structures and vibrations, from starts that learned potentials proposed, and r²SCAN+rVV10, optB88-vdW and RPBE are single points on those structures. optB88-vdW is close kin to rev-vdW-DF2, so their agreement shows little, and RPBE has no dispersion, so it binds large fragments too weakly. A star marks what is adsorbed. Each fragment is alone in its cell on a clean face, where a film that grows is crowded and rough. Energies are electronic, with no zero-point energy unless they say so. The slab is Co48Si48, with its lowest 48 atoms held, in a cell of 1.17 nm² by 22.5 Å, with a dipole correction. Its k-mesh is 2×2 shifted for structures and 3×3 for energies, which are extrapolated from a Gaussian smearing of 0.2 eV. Each energy had a search for lower electronic states. rev-vdW-DF2's also tested for a magnet, and the other methods have spin only where it found one. Wavenumbers are with the slab held still, so by the reduced mass the stretch of a bond to one of its atoms is too low, by up to about half where that atom is much the lighter. Reactants and products are each at their lowest found, and apart, from runs that aren't among those timed here. Atoms count as bonded within 1.22 times the sum of their covalent radii plus 0.1 Å, and hollows of different stacking aren't told apart.", "search": "The learned potential PET-MAD began 18 scans and 40 guesses with the bonds half made, and refined the lowest, which it also tried at 24 other places. Another learned potential climbed from 32 copies of the lowest tops. DFT tried 2 of the lowest paths, and a lower one may exist. Moves between sites and conformers are taken to be faster than the step. One calculator jumped between all these structures, which is the likely cause of any warning on its trajectory's energy.", "known_errors": ["Against 15 barriers of small molecules on Ru, Rh, Ir and NiAl, derived from measurements (three are those of functionals that match molecular beams, one of them RPBE), the mean absolute error was 0.41 eV (46% of the mean size) in rev-vdW-DF2, 0.50 (55%) in r²SCAN+rVV10, 0.35 (39%) in optB88-vdW and 0.16 (18%) in RPBE. On average rev-vdW-DF2 put the 7 from the gas 0.56 eV (77%) too low, the 5 splittings on the surface 0.29 eV (31%) too low and the 3 recombinations 0.28 eV (22%) too high. In rev-vdW-DF2, 29 differences between them of over 0.2 eV (0.87 on average) were 58% off, and 86% had the right sign. So rev-vdW-DF2 missed our pass mark (0.2 eV and 25%, with differences under 50% off and 85% right in sign). RPBE met it. Trends between faces are barely tested. No measured case had a halogen, a precursor or a large ligand, or was on Mo or a silicide.", "A random 162 steps were searched again on PET-MAD alone, about three times as hard and from another seed. In rev-vdW-DF2 its top was over 0.1 eV lower (about 14% of a typical barrier) in 24, and that much higher in 11. Only 10 of the lower ones were converged saddles that lead to the products, and those were at most 0.5 eV lower.", "As a test of the program alone, VASP made r²SCAN+rVV10 single points on the same structures for 1099 steps of smaller fragments without spin. Its barriers differed from our DFT code's by a mean 0.004 eV (0.6% of their mean size), and by at most 0.03."], "outcome": "The top is a saddle that was converged on DFT's forces, with a negative curvature along its mode. DFT relaxations from its two sides gave the structures before and after it. Those could stop at 0.05 eV/Å, so either may be a shelf and no true minimum.", "top_above_the_reactants_eV": {"rev-vdW-DF2": 0.15, "r²SCAN+rVV10": 0.17, "optB88-vdW": 0.12, "RPBE": 0.15, "range": "0.05 eV, 34% of their mean size (0.05 eV without RPBE)"}, "reaction_energy_eV": {"rev-vdW-DF2": 0.2, "r²SCAN+rVV10": 0.15, "optB88-vdW": 0.18, "RPBE": 0.15, "range": "0.05 eV, 29% of their mean size (0.05 eV without RPBE)", "signs": "agree"}, "rates": {"about": "By transition-state theory, at kT/h over the highest in free energy of the top and the two sides, with no tunnelling, diffusion or count of equivalent paths. Where two fragments meet, a constant is per site, and is to be multiplied by both coverages. The adsorbate's atoms vibrate harmonically on a rigid slab, with imaginary modes and those under 50 cm⁻¹ raised to that, which understates the entropy of what is loosely bound.", "°C": [200, 300, 400], "forward": {"rev-vdW-DF2_zero_point_change_to_the_top_eV": -0.01, "rev-vdW-DF2_prefactor_over_the_top_at_300_°C_per_s": "2.6e+12", "log10_rate_constant_per_s": {"rev-vdW-DF2": [11.0, 11.2, 11.4], "r²SCAN+rVV10": [10.7, 11.0, 11.3], "optB88-vdW": [11.2, 11.4, 11.6], "RPBE": [10.9, 11.2, 11.4], "range": [0.5, 0.4, 0.3], "range_without_RPBE": [0.5, 0.4, 0.3]}}, "backward": {"rev-vdW-DF2_zero_point_change_to_the_top_eV": 0.0, "rev-vdW-DF2_prefactor_over_the_top_at_300_°C_per_s": "1.8e+12", "log10_rate_constant_per_s": {"rev-vdW-DF2": [12.9, 12.8, 12.7], "r²SCAN+rVV10": [12.0, 12.1, 12.1], "optB88-vdW": [12.9, 12.8, 12.7], "RPBE": [12.2, 12.2, 12.2], "range": [0.9, 0.7, 0.6], "range_without_RPBE": [0.9, 0.7, 0.6]}}}, "in_rev-vdW-DF2": {"apart": {"SiH2I*": "Si to 2 Co and 2 Si; H to 1 Co; I to 1 Co and 1 Si", "I*": "I to 1 Co and 1 Si", "SiH2*": "Si to 2 Co and 1 Si; H to 1 Co"}, "along_the_path": {"before": {"eV_against_the_top_on_the_structures_mesh": -0.04, "parting_Si1–I4_Å": 2.79, "bonded": "Si to 2 Co and 2 Si; H to 1 Co; I to 1 Co and 1 Si"}, "top": {"eV_against_the_top_on_the_structures_mesh": 0.0, "parting_Si1–I4_Å": 3.29, "bonded": "Si to 2 Co and 1 Si; H to 1 Co; I to 1 Co and 1 Si"}, "after": {"eV_against_the_top_on_the_structures_mesh": 0.0, "parting_Si1–I4_Å": 3.44, "bonded": "Si to 2 Co and 1 Si; H to 1 Co; I to 1 Co and 1 Si"}}, "at_the_top": {"bonds_to_the_slab_Å": {"Si1–Co(s)": [2.25, 2.26], "Si1–Si(s)": [2.38], "H3–Co(s)": [1.61], "I4–Co(s)": [2.56], "I4–Si(s)": [2.88]}, "own_bonds_Å": {"Si1–H2": 1.49, "Si1–H3": 1.71}, "bader_charge_e": -0.06, "bader_charges_e": {"Si1": 1.29, "H2": -0.6, "H3": -0.46, "I4": -0.3}, "work_function_eV": {"clean": 4.79, "with_it": 4.78}, "d_band_centre_of_the_bonded_atoms_when_clean_eV": -1.15, "largest_move_of_a_slab_atom_Å": 0.22, "wavenumbers_cm-1": "23 50 113 142 207 333 457 492 561 1024 1580 2167", "structure_Å": "Si1 0.00 0.00 1.34; H2 -0.48 0.33 2.71; H3 0.85 -1.46 1.61; I4 2.80 1.37 2.41; Co(s) 0.00 0.77 -0.77; Si(s) -1.76 -0.87 0.00; Co(s) 0.59 -1.76 0.05; Si(s) 1.56 2.38 0.01; Co(s) 3.68 1.26 0.00"}}, "notes": ["In rev-vdW-DF2, optB88-vdW the top lies below the reactants or the products, so the barrier is only the rise to the higher of those."], "doubts": ["Some of these results are doubtful; see the notes after them."], "notes_on_the_results": {"doubts": ["On a rigid slab the saddle has no imaginary mode, so its lowest one is left out of the rates."]}, "run_times": ["a search for a fragment's poses with the learned potential PET-MAD (100 atoms): 354 s on 16 vCPUs (AMD EPYC).", "a search for a step's saddles with the learned potential PET-MAD (100 atoms): 1,103 s on 16 vCPUs (AMD EPYC).", "rev-vdW-DF2 search for a saddle and its ends in our DFT code, with the learned potential PET-MAD choosing the steps (100 atoms): 470 s on 16 vCPUs (AMD EPYC).", "rev-vdW-DF2 relaxation of a slab in our DFT code (96 atoms): 26 s on 16 vCPUs (AMD EPYC).", "rev-vdW-DF2 single point on a slab in our DFT code, with a search for lower electronic states, 3 runs (96 to 100 atoms): 20 to 445 s each on 16 vCPUs (AMD EPYC).", "r²SCAN+rVV10 single point on a slab in our DFT code, with a search for lower electronic states, 2 runs (96 to 100 atoms): 140 to 173 s each on 16 vCPUs (AMD EPYC).", "optB88-vdW single point on a slab in our DFT code, with a search for lower electronic states, 2 runs (96 to 100 atoms): 38 to 45 s each on 16 vCPUs (AMD EPYC).", "RPBE single point on a slab in our DFT code, with a search for lower electronic states, 2 runs (96 to 100 atoms): 33 to 36 s each on 16 vCPUs (AMD EPYC).", "searches for saddles and their ends with a learned potential, and not DFT (100 atoms): 18 s on one shared H100.", "rev-vdW-DF2 force constants of an adsorbate by finite differences in our DFT code (100 atoms): 379 s on 16 vCPUs (AMD EPYC)."]}